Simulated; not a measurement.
{"title": "Selective deposition: RuO₄ [ruthenium tetroxide] on a layer of the inhibitor CF₃COOH [trifluoroacetic acid] on bare TiN(100)", "layer": {"each_molecule_binds_by": "CF₃COOH → C₂O₂F₃* + ½ H₂", "molecules_in_the_full_cell": 10, "molecules_per_nm2": 5.6, "note": "The layer is taken as given here, whether or not it would form and last at a process's temperature."}, "notation": "A star marks what is bound to the surface, and an inhibitor's group is written as its formula in square brackets.", "series": [{"series": "Selective deposition: RuO₄ [ruthenium tetroxide] on a layer of CF₃COOH [trifluoroacetic acid] on each surface", "what_changes": "the surface"}, {"series": "Selective deposition: each precursor on a layer of CF₃COOH [trifluoroacetic acid] on bare TiN(100)", "what_changes": "the precursor"}, {"series": "Selective deposition: RuO₄ [ruthenium tetroxide] on a layer of each inhibitor on bare TiN(100)", "what_changes": "the inhibitor"}], "method": {"slab": "The slab was cut from the bulk crystal, with 4 atomic layers. The lowest 2 are held at the bulk's places. Its pattern was then repeated in a wider cell. Learned potentials proposed the layer's packing. For this record DFT relaxed all but the 80 held atoms of the slab's 230 (Ti₈₀C₂₀N₈₀O₂₀F₃₀), in a periodic cell of 13.36 by 13.36 Å at 90° (1.78 nm²) that is 27.5 Å high. Those atoms and that height are the full layer's.", "dft": "Plane-wave PAW DFT, with a cutoff of 570 eV (around which the plane waves fade out), a 2×2 mesh of k-points shifted from Γ by 0.5 and 0.5 of a step, Gaussian smearing of 0.2 eV and a dipole correction. Each gas is one molecule in a box, at the same cutoff. Structures were converged on r²SCAN+rVV10's own forces, to 0.05 eV/Å, or at worst 0.1, unless a doubt says otherwise, by our optimiser, in which a learned potential only chooses the next point. Each energy is then a single point with a search for lower electronic states, magnetic ones included. The values in optB88-vdW and rev-vdW-DF2 are such single points on r²SCAN+rVV10's structures, and not those methods' own minima or saddles.", "search": "The structures were proposed by the potential PET-MAD (PET-MAD-S 1.6, learned from r²SCAN without spin), with D3(BJ) added. For binding, the whole precursor was dropped on the layer from up to 24 starts, and the lowest were briefly annealed with the layer. A reaction's own start counts as bound too, unless the potential's way in to it has a hump that would hinder it. A lower start behind such a hump is noted, or listed as a reaction if it binds by over 1.8 eV. Each search's energies count from the lowest, in DFT, of a few forms of the layer alone, among them any lower one that it had itself made. These reactions were searched, unless a note says otherwise: the sort that is fastest on the clean face and up to two others, at the roomiest places that the layer leaves, and the likeliest of a few sorts of attack on the inhibitor. For each, the precursor was lowered into the layer from up to 24 starts, held with its bonds half made, and annealed. The lowest structures were climbed to saddles, or scanned along those bonds. Where the top was low, the precursor was also drawn back out by stages, to look for a higher point on its way in. DFT then converged the best path's top and its products, but didn't follow the path between them. A saddle has a negative curvature in DFT along the reacting bonds, and may have soft unstable motions besides. Where none was reached, the top is a structure that springs held, without the springs' energy, which can lie above or below the true saddle. Where the way in has a top too, the values are for the one whose free energy at 500 K is estimated to be higher, and each rate takes whichever is higher by its own method and temperature. A second learned potential also annealed some of the best structures, and its structure is used where DFT found that clearly lower. A lower pose or path, or another reaction altogether, may exist.", "warnings": "The optimiser's points go through the program's interface for dynamics, which can warn of a trajectory's energy whenever the search jumps to an unrelated structure. A real change of electronic state at a given structure shows against its single point, and is then listed as a doubt.", "states": "All of these are r²SCAN+rVV10's, unless a key names another method. An atom's number is its place in the cell, and a bonded neighbour is any atom within about 1.3 times the sum of the covalent radii, which at a saddle can be a mere contact. Energies count from the surface before the step, with any arriving gas far away. Atoms' moments are Hirshfeld's. The dipole is the whole cell's, and is positive where its positive end is on top. The room above a site is the mean distance to the inhibitors' nearest heavy atom from points 1.5, 3 and 4.5 Å above it, each counted up to 6 Å. Positions are those of the precursor and the atoms that hold it, with the vacuum along +z.", "rates": "Rates are by transition-state theory, from each named method's energies on r²SCAN+rVV10's structures, with a value for each temperature. The spread is the range of the methods' logarithms. rev-vdW-DF2 and optB88-vdW are close kin, so their agreement shows little. Gases are ideal, with their translation, rigid rotation, symmetry number and spin. Vibrations from the clean face are r²SCAN+rVV10's harmonic ones for the same sort of state without the inhibitor, so they leave out any entropy that crowding takes. Estimated vibrations come from a rule of ours, which turns a gas's rigid motions into soft vibrations and is fitted to calculated ones, so their prefactors are only typical ones. On 919 calculated states, most of them outside that fit, it misses the free energy's thermal part by 12% on average (about 13-fold in a rate at 280 °C), and by far more with bulky ligands, so it's shifted to match a like calculated state where there is one. Every site is taken to cover 0.2 nm², to match the calculated one, to ignore its neighbours and to trap each molecule that strikes it while it's empty. Desorption follows from that by detailed balance. “At once” marks a constant over kT/h, about 10¹³ s⁻¹, where this theory fails and no spread is given. A reaction's rate is how fast an unreacted site is converted for good, if that were its only reaction. A product can fall back until its by-product leaves, or until a further step uses it up, which is assumed to take a second. Only the time that a site spends unreacted is counted, so a rate can exceed that step's. The rate includes the wait for a molecule, so it can't exceed the collisions, and methods that all reach that limit may still differ on the barrier. Tunnelling, other conformers and a weakly bound molecule's free gliding are left out, so the spread isn't the whole error. These are single steps on an ideal face, and not rates of growth."}, "known_errors": ["This method's transition states missed our check against measurements: r²SCAN+rVV10 put 18 of 19, mostly of small molecules on silicon and metals, lower against the gas than experiments do, and was off by 0.38 eV on average (76% of their mean size, or 3.7 decades in a rate at 250 °C), and rev-vdW-DF2 by 0.30 eV (59%). A second check judged r²SCAN+rVV10's mean errors by pass marks that we fixed beforehand. Its measurements are mostly of small molecules, and its desorptions mostly of weakly bound ones, near 200 K. The 55 free-energy barriers to desorption from metals were 22% off, mostly too high, which passes, but is no better than guessing one value for all (rev-vdW-DF2 was 30% off, mostly too low, and misses). Without Au and Ag r²SCAN+rVV10's error is 32%, which would miss. The 31 on bare oxides and graphite were 18% off, which passes (rev-vdW-DF2 was 29% off, and misses). The 20 prefactors of desorption were 1.5 decades off, mostly too high, which only just passes, but is no better than guessing one value for all. The 16 free-energy barriers to a first reaction on metals were 26% off, mostly too low, which misses (rev-vdW-DF2 was 26% off, mostly too low, and misses). The 14 free-energy barriers to a layer's decomposition on metals were 51% off, mostly too high, which misses, and is no better than guessing one value for all (rev-vdW-DF2 was 50% off, and misses). The worst was four times too high, in a perfect layer that left its fragments no free site, and 3 more layers gave no value. The 10 chances that a precursor reacts at a collision were 4.2 decades off, too high in 8, which misses, and is no better than guessing one value for all (rev-vdW-DF2 was 4.0 decades off, too high in 8, and misses). About half of those references are our estimates from the dose that saturates a face, whereas the calculation is for its best site. The 12 chances that H₂ or CH₄ reacts at a collision with a metal were 1.6 decades off, too high in 12, which passes (rev-vdW-DF2 was 1.0 decades off, too high in 10, and passes). The 43 full layers' densities were 27% off, which misses. On metals the outcome was right for 42 of 43 molecules that react on heating, and 18 of 27 that leave whole, which misses. Another 5 of its slowest cases hadn't ended. No rate was checked for a precursor of Mo, Ru or Hf, on a native oxide, or for any precursor on a layer.", "The layer is one packing in a small periodic cell, on an ideal slab, and a missing molecule repeats in every cell. A real layer has a range of gaps, and boundaries and dirt, and can spread aside to make room. A co-reactant can also change it, as by hydrolysing a silane's remaining ligands. So these numbers don't say whether a real film grows. No barrier in a layer has been checked against a measurement.", "Forty cases on layers were searched again, from another seed and with twice the effort. In r²SCAN+rVV10, 76 bound states moved by 0.06 eV on average (5% of the binding), and three were lower by 0.2 to 0.9 eV. 126 reactions' tops moved by 0.15 eV (13% of their mean distance from the gas's level): 12 were lower by 0.2 to 1.3 eV, and 14 higher by 0.2 to 1.0. So the fastest rate at 250 °C moved over a hundredfold on 17 of 75 faces. Both searches share their potentials and their rules for sites, and can miss the same path.", "Outside the rates, energies are electronic ones, extrapolated to no smearing, with no zero-point, thermal or entropy terms and no spin–orbit coupling. They hold for this slab and coverage, and the slab's size wasn't varied for this case.", "These are calculated steps on ideal slabs, and no forecast of whether or where a film grows, even where the methods agree. A rule that we built on such steps called 22 of 50 published cases of selective deposition rightly (44%), where always saying “no selectivity” gets 25."], "on_the_full_layer": {"the_layer_alone": {"room_above_the_roomiest_site_Å": 1.7, "work_function_eV": 5.72, "dipole_e_Å": -3.19}, "binding": {"doubts": ["Some of these results are doubtful; see the notes after them."], "value": {"quantity": "adsorption energy of the whole precursor, which is negative where it binds", "eV": {"r²SCAN+rVV10": -0.29, "optB88-vdW": -0.31, "rev-vdW-DF2": -0.18}, "agreement": "The slab's 3 methods with dispersion agree on the sign, and span 0.13 eV, or 45% of r²SCAN+rVV10's value."}, "held_by": "no bond or hydrogen bond, going by distances", "shortest_distances_Å": {"its Ru to an inhibitor's F": 3.35}, "height_of_its_Ru_above_the_undisturbed_layer's_highest_heavy_atom_Å": 2.8, "bader_charge_of_the_bound_molecule_e": -0.04, "notes": ["optB88-vdW's values are less sure, since the program warned of the bound precursor (density in vacuum).", "rev-vdW-DF2's values are less sure, since the program warned of the bound precursor (density in vacuum)."], "notes_on_the_results": {"doubts": ["The program warned of the electronic state or energy of the bound precursor (density in vacuum)."]}}, "reactions": [{"sort": "scission of its Ru–O bond", "equation": "RuO₄ → RuO₃* + O*"}], "not_searched": ["No attack on the inhibitor was searched, since none of the usual sorts suits it and this precursor."], "rates": {"celsius": [150, 250, 350], "gas_pressure_Pa": 10, "log10_collisions_with_a_site_per_second": [4.3, 4.3, 4.2], "the_whole_molecule": {"vibrations": "estimated", "entropy_of_adsorption_J_per_mol_K_at_250_C_and_1_bar": -141, "desorption": {"log10_rate_constant_per_second": {"r²SCAN+rVV10": ["at once", "at once", "at once"], "rev-vdW-DF2": ["at once", "at once", "at once"], "optB88-vdW": ["at once", "at once", "at once"]}}, "log10_share_of_sites_taken_if_it_did_not_react": {"r²SCAN+rVV10": [-9.0, -9.4, -9.7], "rev-vdW-DF2": [-10.3, -10.5, -10.7], "optB88-vdW": [-8.8, -9.3, -9.6], "spread": [1.5, 1.2, 1.1]}}, "reactions": [{"equation": "RuO₄ → RuO₃* + O*"}]}}, "on_the_layer_with_one_molecule_missing": {"the_layer_alone": {"room_above_the_roomiest_site_Å": 2.5, "work_function_eV": 5.62, "dipole_e_Å": -3.09}, "binding": {"value": {"quantity": "adsorption energy of the whole precursor, which is negative where it binds", "eV": {"r²SCAN+rVV10": -4.3, "optB88-vdW": -3.78, "rev-vdW-DF2": -3.34}, "agreement": "The slab's 3 methods with dispersion agree on the sign, and span 0.96 eV, or 22% of r²SCAN+rVV10's value."}, "held_by": "bonding of its O to the face's Ti", "shortest_distances_Å": {"its O to the face's Ti": 1.78}, "height_of_its_Ru_above_the_undisturbed_layer's_highest_heavy_atom_Å": -1.5, "bader_charge_of_the_bound_molecule_e": -1.12}, "reactions": [{"sort": "scission of its Ru–O bond", "equation": "RuO₄ → RuO₃* + O*", "outcome": "DFT converged a saddle, which in the learned potential leads from the whole precursor to the products. On the way in between the inhibitors, the potential found no hump that lay above both its own top of the reaction and a level 1.1 eV under the gas.", "values": [{"quantity": "energy of the saddle, from the layer and the gas apart", "eV": {"r²SCAN+rVV10": -3.35, "optB88-vdW": -2.87, "rev-vdW-DF2": -2.35}, "agreement": "The slab's 3 methods with dispersion agree on the sign, and span 1.00 eV, or 30% of r²SCAN+rVV10's value."}, {"quantity": "barrier, from the bound precursor to the saddle", "eV": {"r²SCAN+rVV10": 0.94, "optB88-vdW": 0.91, "rev-vdW-DF2": 0.99}, "agreement": "The slab's 3 methods with dispersion span 0.08 eV, or 9% of r²SCAN+rVV10's value."}, {"quantity": "that top less the same reaction's on the clean face, each from its own reactants apart, in its own cell and at its own best site, which needn't be the same one", "eV": {"r²SCAN+rVV10": 3.63, "optB88-vdW": 3.2, "rev-vdW-DF2": 3.27}, "agreement": "The slab's 3 methods with dispersion agree on the sign, and span 0.43 eV, or 12% of r²SCAN+rVV10's value."}, {"quantity": "reaction energy with all the products on the surface, from the layer and the gas apart", "eV": {"r²SCAN+rVV10": -3.63, "optB88-vdW": -3.12, "rev-vdW-DF2": -2.58}, "agreement": "The slab's 3 methods with dispersion agree on the sign, and span 1.05 eV, or 29% of r²SCAN+rVV10's value."}], "states": [{"state": "the reaction's top", "energy_eV": -3.35, "lengths_Å": {"Ru224–O226": 2.66, "O226–Ti128": 1.67}, "height_of_its_Ru_above_the_undisturbed_layer's_highest_heavy_atom_Å": -2.0, "bonded_neighbours_Å": {"Ti128": "O226 1.67, N159 2.18, N158 2.18, N147 2.24, N146 2.24, N108 2.58, Ru224 2.90", "Ru224": "O225 1.67, O227 1.67, O228 1.93, Ti128 2.90", "O226": "Ti128 1.67"}, "bader_charges_e": {"Ti128": 1.98, "Ru224": 1.52, "O226": -0.92}, "work_function_eV": 5.89, "dipole_e_Å": -3.38}, {"state": "the products on the surface", "energy_eV": -3.63, "lengths_Å": {"Ru224–O226": 3.04, "O226–Ti128": 1.82}, "height_of_its_Ru_above_the_undisturbed_layer's_highest_heavy_atom_Å": -2.1, "bonded_neighbours_Å": {"Ti128": "O226 1.82, N147 2.18, N146 2.18, N159 2.19, N158 2.19, N108 2.50, Ru224 2.88", "Ru224": "O225 1.67, O227 1.67, O228 1.92, Ti128 2.88", "O226": "Ti128 1.82, Ti123 1.90"}, "bader_charges_e": {"Ti128": 1.99, "Ru224": 1.47, "O226": -0.99}, "work_function_eV": 5.84, "dipole_e_Å": -3.33}], "positions_Å": {"the reaction's top": "N108 0.00 6.67 10.24; Ti128 -0.03 6.74 12.82; Ti134 1.32 4.03 12.75; N146 -0.71 4.66 12.35; N147 2.04 6.04 12.36; N158 -2.03 7.36 12.22; N159 0.68 8.72 12.22; Ru224 0.72 5.21 15.17; O225 -0.83 4.84 15.67; O226 -0.39 7.46 14.28; O227 1.95 6.20 15.73; O228 1.52 3.61 14.45"}}], "not_searched": ["No further reaction was searched, since in the learned potential the precursor reacts freely with the face itself."], "note_on_the_rates": "The bound precursor hardly leaves at these temperatures, so its metal is taken up however slowly it then reacts.", "rates": {"celsius": [150, 250, 350], "gas_pressure_Pa": 10, "log10_collisions_with_a_site_per_second": [4.3, 4.3, 4.2], "the_whole_molecule": {"vibrations": "estimated", "entropy_of_adsorption_J_per_mol_K_at_250_C_and_1_bar": -187, "desorption": {"log10_prefactor_per_second_at_250_C": 17.8, "arrhenius_activation_energy_eV_at_250_C": {"r²SCAN+rVV10": 4.27, "rev-vdW-DF2": 3.31, "optB88-vdW": 3.75}, "log10_rate_constant_per_second": {"r²SCAN+rVV10": [-33.1, -23.3, -16.8], "rev-vdW-DF2": [-21.7, -14.1, -9.0], "optB88-vdW": [-26.9, -18.4, -12.6], "spread": [11.4, 9.2, 7.8]}}, "log10_share_of_sites_taken_if_it_did_not_react": {"r²SCAN+rVV10": [0.0, 0.0, 0.0], "rev-vdW-DF2": [0.0, 0.0, 0.0], "optB88-vdW": [0.0, 0.0, 0.0], "spread": [0.0, 0.0, 0.0]}}, "reactions": [{"equation": "RuO₄ → RuO₃* + O*", "note": "By r²SCAN+rVV10 at 150 °C its product mostly falls back, so its rate rests on the assumed further step, and would be higher if that is quicker.", "vibrations": "from the clean face and estimated", "over_its_transition_state_from_the_bound_molecule": {"log10_prefactor_per_second_at_250_C": 13.2, "arrhenius_activation_energy_eV_at_250_C": {"r²SCAN+rVV10": 0.99, "rev-vdW-DF2": 1.04, "optB88-vdW": 0.96}, "log10_rate_constant_per_second": {"r²SCAN+rVV10": [1.4, 3.7, 5.2], "rev-vdW-DF2": [0.8, 3.2, 4.8], "optB88-vdW": [1.8, 4.0, 5.5], "spread": [1.0, 0.8, 0.7]}}, "log10_reverse_rate_constant_per_second": {"r²SCAN+rVV10": [9.1, 9.7, 10.1], "rev-vdW-DF2": [9.7, 10.1, 10.5], "optB88-vdW": [9.4, 9.9, 10.3], "spread": [0.6, 0.4, 0.4]}, "log10_rate_of_first_reaching_its_product_per_site_per_second": {"r²SCAN+rVV10": [1.4, 3.6, 4.2], "rev-vdW-DF2": [0.8, 3.1, 4.1], "optB88-vdW": [1.8, 3.8, 4.2], "spread": [1.0, 0.7, 0.1]}, "log10_rate_per_site_per_second": {"r²SCAN+rVV10": [-7.6, -6.0, -4.9], "rev-vdW-DF2": [-8.8, -7.0, -5.7], "optB88-vdW": [-7.6, -5.9, -4.8], "spread": [1.2, 1.1, 0.9]}}]}}, "run_times": ["annealing of the layer with the learned potential PET-MAD and D3(BJ), 2 runs (223 to 230 atoms): 394 to 471 s each on 16 vCPUs (Intel Xeon).", "search for the precursor's poses on the layer with the learned potential PET-MAD and D3(BJ), 2 runs (228 to 235 atoms): 1,006 to 1,015 s each on 16 vCPUs (AMD EPYC, Intel Xeon).", "search for the precursor's reaction in the layer with the learned potential PET-MAD and D3(BJ), 2 runs (228 to 235 atoms): 5,283 to 6,083 s each on 16 vCPUs (AMD EPYC).", "r²SCAN+rVV10 relaxation of a molecule in the DFT code, with the learned potential PET-MAD choosing the steps (5 atoms): 20 s on 8 vCPUs (AMD EPYC).", "r²SCAN+rVV10 single point of a molecule in the DFT code, with a search for lower electronic states (5 atoms): 37 s on 8 vCPUs (AMD EPYC).", "r²SCAN+rVV10 relaxation, with the learned potential PET-MAD choosing the steps, 3 runs (235 atoms): 254 to 326 s each on 32 vCPUs (AMD EPYC, Intel Xeon).", "anneals by molecular dynamics, and relaxations with a learned potential, and not DFT, 6 runs (228 to 235 atoms): 100 to 150 s each on one shared H100.", "r²SCAN+rVV10 single point, with a search for lower electronic states, 7 runs (230 to 235 atoms): 674 to 2,259 s each on 32 vCPUs (AMD EPYC, Intel Xeon).", "r²SCAN+rVV10 relaxation, with the learned potential PET-MAD choosing the steps, 6 runs (223 to 230 atoms): 140 to 1,155 s each on 16 vCPUs (AMD EPYC, Intel Xeon).", "r²SCAN+rVV10 search for a saddle in the DFT code, with the learned potential PET-MAD choosing the steps, 2 runs (235 atoms): 939 to 1,270 s each on 32 vCPUs (AMD EPYC, Intel Xeon).", "r²SCAN+rVV10 held relaxation, with the learned potential PET-MAD choosing the steps, 3 runs (235 atoms): 686 to 3,461 s each on 32 vCPUs (AMD EPYC, Intel Xeon).", "rev-vdW-DF2 single point, with a search for lower electronic states, 7 runs (228 to 235 atoms): 249 to 2,454 s each on 32 vCPUs (AMD EPYC, Intel Xeon).", "optB88-vdW single point, with a search for lower electronic states, 7 runs (228 to 235 atoms): 306 to 1,212 s each on 32 vCPUs (AMD EPYC, Intel Xeon).", "rev-vdW-DF2 single point of a molecule in the DFT code, with a search for lower electronic states (5 atoms): 24 s on 8 vCPUs (Intel Xeon).", "optB88-vdW single point of a molecule in the DFT code, with a search for lower electronic states (5 atoms): 24 s on 8 vCPUs (Intel Xeon).", "r²SCAN+rVV10 single point, with a search for lower electronic states, 4 runs (223 to 228 atoms): 1,425 to 3,217 s each on 16 vCPUs (AMD EPYC, Intel Xeon).", "r²SCAN+rVV10 search for a saddle in the DFT code, with the learned potential PET-MAD choosing the steps, 2 runs (228 atoms): 2,061 to 5,421 s each on 16 vCPUs (Intel Xeon).", "rev-vdW-DF2 single point, with a search for lower electronic states, 2 runs (223 to 228 atoms): 956 to 1,422 s each on 16 vCPUs (Intel Xeon).", "optB88-vdW single point, with a search for lower electronic states, 2 runs (223 to 228 atoms): 772 to 874 s each on 16 vCPUs (AMD EPYC).", "a run of the DFT code that needed more memory, 2 runs (228 atoms): 1,151 to 1,602 s each on 16 vCPUs (AMD EPYC, Intel Xeon)."]}